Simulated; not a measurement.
{"formula": "TbAg(C2O4)(SO4)·H2O", "space_group": "C2/m", "property": "refractive index and optical absorption", "method": {"name": "r²SCAN+rVV10 by independent particles, moved to HSE06's gap, without excitons, local fields, phonons or spin–orbit coupling", "program": "our DFT code"}, "notes": ["Local fields, which are strong in a molecule or a molecular ion, would lower the index most along its bonds, and can halve the birefringence, though they hardly changed a carbonate's. The 4f electrons of Tb are held in the core, so every transition from or to them is missing, and the real crystal can absorb light below these onsets.", "Coordinates of k are in the reciprocal axes of the conventional cell.", "The remaining notes are on the crystal's structure and ground state.", "Tb is calculated as trivalent, with its 4f electrons held in the core, so their moment and levels are left out. Its PAW file is pslibrary's, regenerated with an added f projector that was set by agreement with VASP.", "Tb's filled 4f level can really lie above the anions' bands, and narrow the gap greatly.", "r²SCAN+rVV10 puts Cu's and Ag's filled d levels too high, so such a compound's gap is typically 0.8 to 1.5 eV too narrow, and can close."], "structure": {"cell": {"a": 13.526, "b": 6.876, "c": 9.011, "beta": 116.12}, "sites": [["Ag", "4i", 0.0818, 0, 0.1665], ["Tb", "4i", 0.2444, 0, 0.7623], ["H", "4i", 0.3053, 0, 0.4813], ["H", "4i", 0.4179, 0, 0.6416], ["C", "4g", 0, 0.39, 0], ["C", "4i", 0.0182, 0, 0.4305], ["S", "4i", 0.3283, 0, 0.2031], ["O", "4i", 0.0557, 0, 0.7154], ["O", "4i", 0.1198, 0, 0.4723], ["O", "4i", 0.2561, 0, 0.0229], ["O", "4i", 0.3378, 0, 0.6006], ["O", "4i", 0.4441, 0, 0.238], ["O", "8j", 0.0896, 0.3083, 0.0892], ["O", "8j", 0.1986, 0.3274, 0.7217]], "relaxed_in": "r²SCAN+rVV10", "starting_structure": "a calculated one from the Materials Project"}, "values": {"refractive_index_at_long_wavelengths": 1.68, "electronic_permittivity": 2.84, "refractive_index_at_589_nm": 1.71, "refractive_index_at_589_nm_by_polarisation": {"along b": 1.66, "at 19° from c": 1.66, "at 45° from a": 1.8}, "birefringence_at_long_wavelengths": 0.134, "birefringence_at_589_nm": 0.139, "abbe_number": 47, "onset_of_direct_absorption_at_1_per_μm_eV": 4.67, "onset_above_band_gap_eV": 0.05, "onset_of_direct_absorption_at_10_per_μm_eV": 4.86, "direct_absorption_at_589_nm_per_μm": 0, "efficiency_of_an_ideal_solar_cell_0.5_μm_thick_by_direct_absorption_percent": 0.0}, "ground_state": {"method": "r²SCAN+rVV10", "program": "our DFT code", "energy_above_hull_meV_per_atom": 54, "magnetic_order_without_4f_moments": "none"}, "notes_on_the_results": {"notes": ["Every transition is moved up by 1.42 eV, which makes the least direct gap 4.67 eV, as in HSE06. The band gap in HSE06 is 4.63 eV, and without phonons nothing is absorbed between the two.", "The transition across r²SCAN+rVV10's least direct gap, at the zone-boundary point k = (0.5, 0.5, −0.5), is weak: its Kane energy 2|p|²/m is 0.20 eV, as a mean over polarisations. The first transition at that point whose mean Kane energy is 1 eV or more lies 2.61 eV higher.", "Some polarisation reaches 1 per μm at 4.67 eV, and at 5.07 eV all of them do, a spread of 0.40 eV. The first polarisation lies along b and the last at 29° from c, 90° apart.", "Up to 12 eV, the mean ε₂, smoothed, has 5 peaks, of which the lowest in energy and the most prominent are 0.65 at 4.9 eV, 1.6 at 7.0 eV, 2.8 at 9.7 eV and 2.9 at 11.2 eV.", "The onsets share the error of HSE06's gap. In our tests on crystals other than halides to which it gave 4 to 6 eV, HSE06 missed 14 measured band gaps by 0.4 eV on average, nearly always too narrow, and 28 edges of absorption by as much, either way."], "on_the_method": {"known_error": "We have no test with 4f electrons held in the core, and in our tests on 54 other crystals with direct gaps over 1.2 eV, it missed the refractive index measured below the gap by 3% on average."}}, "run_times": {"this_property": ["Our DFT code, HSE06 single point with band energies (32 atoms, 16 k-points, bands at 4 k-points): 2.2 min on 16 vCPUs (AMD EPYC).", "Our DFT code, r²SCAN+rVV10 single point with independent-particle optics, 2 runs (32 atoms, 48 k-points): 25 s (1 k-point for the optics, 58 empty bands) and 7.2 min (96 empty bands) on 16 vCPUs (AMD EPYC).", "Together these used 2.6 vCPU-hours."]}}